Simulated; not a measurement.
{"formula": "InMoO4", "space_group": "Cmmm", "property": "band gap", "method": {"name": "HSE06, without phonons or spin–orbit coupling", "program": "dft", "known_error": "In our one test on a magnet of a 4d or 5d metal HSE06's gap was about 2 eV wider than the measured one, and in 44 magnetic insulators of 3d metals it missed by 0.7 eV on average."}, "notes": ["The least direct gap is taken within one spin.", "HSE06's band edges were sought on its k-mesh, at points where the ground state's bands lie at or near their edges, and where its own levels pointed to a narrower gap. So a place that symmetry doesn't fix is usually taken from those bands, and is only rough.", "HSE06 with spin–orbit coupling isn't set up here for magnets.", "Spin–orbit coupling, which is left out, may change this gap.", "An atomic sphere holds only a third to three quarters of a 4d or 5d ion's spin.", "Coordinates of k are in the reciprocal axes of the conventional cell.", "The remaining notes are on the crystal's structure and ground state.", "The gap in r²SCAN+U may be too narrow, but a U on Mo or W can also open a gap in a crystal that is really a metal.", "r²SCAN+U can choose the wrong magnetic order, or give one to a crystal that really has none.", "A U can give moments to a compound with one d electron that really has none, as it does the metal SrVO₃, and VO₂, whose ions really pair."], "caution": "Some of these results are doubtful; see the notes after them.", "values": {"band_gap_eV": 1.95, "gap_type": "indirect", "valence_top_at": "near k = (0.01, 1, 0.21)", "conduction_bottom_at": "near k = (0.57, 0, 0.14)", "least_direct_gap_eV": 2.1, "least_direct_gap_at": "near k = (0.69, 0.01, 0.2)", "band_gap_with_spin_orbit_eV": null, "sizes_of_the_largest_moments_within_atomic_spheres_μB": {"Mo": 0.54}}, "structure": {"cell": {"a": 6.645, "b": 6.782, "c": 3.209}, "sites": [["In", "2a", 0, 0, 0], ["Mo", "2c", 0.5, 0, 0.5], ["O", "4h", 0.2156, 0, 0.5], ["O", "4i", 0, 0.3165, 0]], "relaxed_in": "r²SCAN+U (U = 2.7 eV on Mo)", "starting_structure": "a calculated one from the Alexandria database"}, "ground_state": {"method": "r²SCAN+U", "program": "dft", "energy_above_hull_meV_per_atom": 8, "band_gap_eV": 1.59, "magnetic_order": "ferromagnetic", "kind_of_order_is_decided_in_this_method": false}, "notes_on_the_results": {"notes": ["Both edges belong to the majority spin.", "HSE06 can hold up moments and open a false gap in a compound of a 4d or 5d metal that is really a metal, as many ruthenates and molybdates are.", "The remaining notes are on the crystal's structure and ground state.", "The magnetic order is undecided, since the lowest states are too close to rank with confidence.", "The gap depends on the order: in r²SCAN+U and on the same k-points, another state, with opposed spins and no net moment, has a gap that is 0.22 eV wider.", "A U works against bonds between atoms of Mo or W, and favours moments in their place: in our tests with r²SCAN, it removed the pairs of MoO₂'s measured structure, and took the real La₂Mo₂O₇ from 9 to 67 meV per atom above the hull. Here such atoms have moments and lie near enough to bond, so those moments, the structure and any gap may be false, and the crystal may seem more stable than it is."]}, "run_times": {"this_property": ["HSE06 single point with band energies, 2 runs (6 atoms, 147 k-points, bands at 4 k-points, spin-polarised): 35 to 73 s each on 16 vCPUs (AMD EPYC).", "PBEsol+U single point, 2 runs (6 atoms, 45 k-points, spin-polarised): 2 s each on 4 vCPUs (AMD EPYC).", "PBEsol+U search for the lowest filling of the orbitals (6 atoms, 45 k-points, spin-polarised, light settings): 5 s on 4 vCPUs (AMD EPYC).", "Together these used 29 vCPU-minutes."]}}